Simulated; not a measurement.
{"case": "Be in place of Ga or In at the interface of In₀.₂₅Ga₀.₇₅N on GaN(0001)", "method": "The results below are calculated by density functional theory, and not measured. Each follows the name of its functional. The learned potential PET-MAD relaxed 103 starting structures. From its lowest and displacements of the best, r²SCAN in our DFT code (PAW, 500 eV, Gaussian smearing of 0.1 eV) relaxed 22 to 0.02 eV/Å on a shifted 4×4 k-mesh, and gave the listed sites' values on 10×10. The cell keeps the clean superlattice's size. HSE06, also in our DFT code, ran on the whole cell at r²SCAN's structures. Its value is its difference from r²SCAN on 4×4, added to r²SCAN's. Taking that on 3×3 instead moves the energies and shifts that are given by up to 0.01 eV. For 2 of HSE06's sites our DFT code warned that a state with a gap or unpaired electrons might lie lower, which wasn't pursued. Band edges are the bulk crystal's in the same functional, placed in the cell by the potential at its atoms. For the lower density, only each region's lowest site, and any undistorted rival of a distorted one, were relaxed again by r²SCAN in a wider cell, with spin where they had it and values on 5×5. The meshes leave a change of under about 0.03 eV between the densities unresolved. A site has spin only where a moment is given. Nothing has spin–orbit coupling.", "check_against_measurements": "Eight partition energies, of B, P and As between Si or Ge and SiGe and of Be and Zn at junctions on GaAs and InP, were compared with values worked out from measured concentrations, after scaling to the measured alloy where that differed. r²SCAN had the preferred side right in all eight and missed them by 0.05 eV (root mean square), and HSE06 by 0.07 eV, against 0.12 eV for guessing no preference. Arsenic was tested only against Ge, and the values on Si are means over two ordered alloys, of which that with 25% Ge gave P no preference. No measurement tested the segregation energies to the interface itself, the shifts, the offsets, any interstitial, any other dopant or host, or any other sort of junction.", "numerical_checks": "In 13 cases at such junctions, r²SCAN single points in VASP came within 0.02 eV of our DFT code's for one segregation energy each and any shift, and a finer k-mesh moved those by up to 0.02 eV. A longer search found no lower site for that energy. In eight more, with Li, Na, Cu, Br, Tl, Pb, Sc and Cd, r²SCAN in VASP came within 0.03 eV.", "limits": "This is one ordered interface at 0 K, with one dopant atom in each cell. It has no steps, dislocations, vacancies, clusters or second phases, which can dominate a real sample, and nothing tests whether so much of the dopant would dissolve.", "interface": "Calculated figures here are r²SCAN's, unless another method is named. The cell is a coherent (0001) superlattice of 23 Å of GaN and 24 Å of In₀.₂₅Ga₀.₇₅N, in the wurtzite structure, at r²SCAN's lattice constant of GaN (a = 3.183 Å). The In₀.₂₅Ga₀.₇₅N is compressed by 2.8% in the plane. The In₀.₂₅Ga₀.₇₅N is an ordered stand-in for the random alloy, in which every N has one In and three Ga neighbours. The two interfaces have opposite polarisation charges, and the doped one, in the cell's middle, has the In₀.₂₅Ga₀.₇₅N on the Ga-polar face. In the clean cell no carriers screen those charges, so an electron's energy changes by +0.24 eV/nm upwards through the GaN and by −0.24 through the In₀.₂₅Ga₀.₇₅N. These fields depend on the layers' thicknesses, and a dopant's carriers can screen them. The atoms and the period were relaxed in r²SCAN from the ideal lattice's sites. No intermixed or stepped interface was tried, and there are no dislocations.", "definitions": "The segregation energy is that of the cell with Be on the lowest site found at the interface, less that with it on the lowest found in one side's interior, both in place of Ga or In. It is negative where the dopant prefers the interface, which reaches from about 3.8 Å under the boundary to 2.7 Å over it. The boundary is the height at which GaN, below, meets In₀.₂₅Ga₀.₇₅N. The energies in sites count from that lowest site at the interface. Every cell is neutral and has one dopant, so in an interior too the dopants form a sheet. Its carriers can pass to the other side, 1 to 2 nm away, so that reference isn't a bulk crystal's at a set Fermi level. The shift is the rise that the dopant gives to the bands of In₀.₂₅Ga₀.₇₅N against those of GaN, from the electrostatic potential at each side's deep atoms, followed along its slope to the boundary. Only one of the cell's two interfaces is doped. An offset is the edge of In₀.₂₅Ga₀.₇₅N less that of GaN. Sites that replace different atoms are compared at the chemical potentials that the crystals GaN and InGa₃N₄ set. It wasn't tried in place of N or as an interstitial, where it may lie lower.", "warnings": ["Some of these results are doubtful; see the notes after them."], "dopant_density_in_1e14_per_cm2": 2.85, "segregation_energy_eV": {"from the interior of GaN": {"r2SCAN": -0.23, "HSE06": -0.24}, "from the interior of In₀.₂₅Ga₀.₇₅N": {"r2SCAN": 0.12, "HSE06": 0.1}}, "band_offset_shift_eV": {"r2SCAN": null, "HSE06": null}, "lowest_site_at_the_interface": {"relaxed_in": "r2SCAN", "place": "the second atomic layer of In₀.₂₅Ga₀.₇₅N", "sort": "in place of Ga", "height_over_the_boundary_A": 1.7, "neighbours": "4 N at 1.78 to 1.94 Å", "replaces_atom": 77}, "partition_energy_eV": {"inside In₀.₂₅Ga₀.₇₅N less inside GaN": {"r2SCAN": -0.34, "HSE06": -0.35}}, "band_offsets_eV": {"r2SCAN": {"clean": {"valence": 0.21, "conduction": -0.57}}, "HSE06": {"clean": {"valence": 0.21, "conduction": -0.6}}}, "at_a_lower_density_in_r2SCAN": {"dopant_density_in_1e14_per_cm2": 0.95, "segregation_energy_eV": {"from the interior of GaN": -0.2, "from the interior of In₀.₂₅Ga₀.₇₅N": 0.14}, "band_offset_shift_eV": null, "neighbours_at_the_interface": "4 N at 1.76 to 1.89 Å"}, "sites": [{"relaxed_in": "r2SCAN", "place": "the interior of GaN", "sort": "in place of Ga", "height_over_the_boundary_A": -11.3, "neighbours": "4 N at 1.79 to 1.87 Å", "replaces_atom": 37, "counts_as_the_interface": false, "energy_eV": {"r2SCAN": 0.23, "HSE06": 0.24}}, {"relaxed_in": "r2SCAN", "place": "the fifth atomic layer of GaN", "sort": "in place of Ga", "height_over_the_boundary_A": -6.1, "neighbours": "4 N at 1.78 to 1.87 Å", "replaces_atom": 55, "counts_as_the_interface": false, "energy_eV": {"r2SCAN": 0.22}}, {"relaxed_in": "r2SCAN", "place": "the third atomic layer of GaN", "sort": "in place of Ga", "height_over_the_boundary_A": -3.5, "neighbours": "4 N at 1.79 to 1.87 Å", "replaces_atom": 61, "counts_as_the_interface": true, "energy_eV": {"r2SCAN": 0.23}, "band_offset_shift_eV": {"r2SCAN": null}}, {"relaxed_in": "r2SCAN", "place": "the third atomic layer of GaN", "sort": "in place of Ga", "height_over_the_boundary_A": -3.5, "neighbours": "4 N at 1.80 to 1.86 Å", "replaces_atom": 63, "counts_as_the_interface": true, "energy_eV": {"r2SCAN": 0.24}, "band_offset_shift_eV": {"r2SCAN": null}}, {"relaxed_in": "r2SCAN", "place": "the first atomic layer of GaN", "sort": "in place of Ga", "height_over_the_boundary_A": -0.9, "neighbours": "4 N at 1.76 to 1.89 Å", "replaces_atom": 69, "counts_as_the_interface": true, "energy_eV": {"r2SCAN": 0.17}, "band_offset_shift_eV": {"r2SCAN": null}}, {"relaxed_in": "r2SCAN", "place": "the second atomic layer of In₀.₂₅Ga₀.₇₅N", "sort": "in place of Ga", "height_over_the_boundary_A": 1.7, "neighbours": "4 N at 1.78 to 1.94 Å", "replaces_atom": 77, "counts_as_the_interface": true, "energy_eV": {"r2SCAN": 0.0, "HSE06": 0.0}, "band_offset_shift_eV": {"r2SCAN": null, "HSE06": null}}, {"relaxed_in": "r2SCAN", "place": "the interior of In₀.₂₅Ga₀.₇₅N", "sort": "in place of Ga", "height_over_the_boundary_A": 12.5, "neighbours": "4 N at 1.79 to 1.90 Å", "replaces_atom": 109, "counts_as_the_interface": false, "energy_eV": {"r2SCAN": -0.12, "HSE06": -0.1}}], "change_in_an_electrons_potential_energy": {"about": "In r²SCAN, with the dopant on that lowest site: the median over the other atoms in slices of 4 Å, against the deep atoms of GaN.", "height_over_the_boundary_A": [-22, -18, -14, -10, -6, -2, 2, 6, 10, 14, 18, 22], "eV": [-0.01, -0.01, 0.0, 0.0, 0.01, 0.02, 0.07, -0.02, -0.04, -0.04, -0.03, -0.02]}, "why_null": ["For r²SCAN's shift, HSE06's shift, the lower density's shift and a shift in sites: the doped cell has a partly filled band or bent bands, so that the shift depends on where it's read."], "structures": {"about": "Cartesian positions in Å, both relaxed in r²SCAN. The doped one has the lowest site at the interface, and began from PET-MAD's relaxed structure. Atoms count from 1.", "cell": [[6.3656, 0.0, 0.0], [-3.1828, 5.5127, 0.0], [0.0, 0.0, 47.6252]], "boundary_z": 23.07, "clean": ["N 0.000 1.827 0.677", "N -1.602 4.600 0.676", "N 3.183 1.838 0.812", "N 1.601 4.600 0.677", "Ga 1.579 0.912 1.369", "Ga 4.786 0.912 1.369", "Ga 0.000 3.675 1.312", "Ga 3.182 3.690 1.369", "N 1.584 0.915 3.312", "N 4.781 0.915 3.312", "N 0.000 3.676 3.276", "N 3.182 3.684 3.312", "Ga 0.000 1.843 3.950", "Ga -1.588 4.592 3.950", "Ga 3.183 1.838 3.939", "Ga 1.587 4.592 3.950", "N 0.000 1.841 5.897", "N -1.589 4.593 5.897", "N 3.182 1.838 5.890", "N 1.588 4.593 5.897", "Ga 1.592 0.920 6.538", "Ga 4.773 0.920 6.538", "Ga -0.001 3.676 6.546", "Ga 3.182 3.675 6.538", "N 1.591 0.919 8.487", "N 4.774 0.919 8.487", "N -0.001 3.676 8.492", "N 3.182 3.676 8.487", "Ga 0.000 1.838 9.133", "Ga -1.593 4.595 9.133", "Ga 3.182 1.838 9.132", "Ga 1.591 4.595 9.133", "N -0.001 1.838 11.081", "N -1.592 4.595 11.081", "N 3.182 1.838 11.080", "N 1.591 4.595 11.081", "Ga 1.591 0.919 11.726", "Ga 4.773 0.919 11.726", "Ga -0.001 3.676 11.726", "Ga 3.182 3.675 11.726", "N 1.591 0.919 13.674", "N 4.773 0.919 13.674", "N -0.001 3.676 13.675", "N 3.182 3.675 13.674", "Ga -0.001 1.837 14.319", "Ga -1.593 4.595 14.319", "Ga 3.182 1.838 14.320", "Ga 1.591 4.595 14.319", "N -0.002 1.837 16.267", "N -1.594 4.595 16.267", "N 3.181 1.838 16.268", "N 1.591 4.595 16.267", "Ga 1.590 0.919 16.914", "Ga 4.772 0.919 16.914", "Ga -0.002 3.676 16.907", "Ga 3.181 3.675 16.914", "N 1.590 0.919 18.863", "N 4.772 0.919 18.864", "N -0.002 3.675 18.853", "N 3.181 3.675 18.863", "Ga -0.002 1.843 19.503", "Ga -1.589 4.592 19.503", "Ga 3.181 1.838 19.513", "Ga 1.585 4.592 19.504", "N -0.002 1.847 21.450", "N -1.586 4.589 21.450", "N 3.181 1.838 21.468", "N 1.581 4.589 21.450", "Ga 1.579 0.913 22.090", "Ga 4.782 0.913 22.090", "Ga -0.002 3.675 22.125", "Ga 3.181 3.687 22.090", "N 1.507 0.871 24.020", "N 4.854 0.871 24.020", "N -0.002 3.675 24.101", "N 3.180 3.769 24.020", "Ga -0.002 1.816 24.722", "Ga -1.612 4.604 24.722", "In 3.181 1.837 24.815", "Ga 1.608 4.604 24.722", "N -0.002 1.739 26.676", "N -1.678 4.642 26.676", "N 3.181 1.837 26.949", "N 1.674 4.642 26.676", "Ga 1.552 0.896 27.436", "Ga 4.810 0.896 27.436", "In -0.002 3.674 27.480", "Ga 3.181 3.719 27.436", "N 1.494 0.863 29.384", "N 4.869 0.863 29.384", "N -0.001 3.674 29.625", "N 3.182 3.785 29.384", "Ga -0.001 1.798 30.142", "Ga -1.627 4.613 30.142", "In 3.182 1.837 30.155", "Ga 1.625 4.613 30.143", "N -0.001 1.730 32.087", "N -1.685 4.647 32.087", "N 3.182 1.837 32.310", "N 1.684 4.647 32.087", "Ga 1.559 0.900 32.838", "Ga 4.805 0.900 32.838", "In -0.001 3.675 32.864", "Ga 3.182 3.711 32.838", "N 1.499 0.866 34.784", "N 4.866 0.866 34.784", "N 0.000 3.675 35.015", "N 3.182 3.782 34.784", "Ga 0.000 1.800 35.537", "Ga -1.625 4.613 35.536", "In 3.183 1.838 35.562", "Ga 1.624 4.613 35.536", "N 0.000 1.731 37.482", "N -1.685 4.648 37.482", "N 3.183 1.838 37.712", "N 1.684 4.648 37.482", "Ga 1.559 0.901 38.235", "Ga 4.806 0.901 38.235", "In 0.000 3.676 38.259", "Ga 3.182 3.713 38.235", "N 1.500 0.867 40.180", "N 4.865 0.867 40.180", "N 0.000 3.676 40.410", "N 3.183 3.781 40.180", "Ga 0.000 1.800 40.930", "Ga -1.625 4.614 40.930", "In 3.183 1.839 40.966", "Ga 1.625 4.614 40.930", "N 0.000 1.730 42.874", "N -1.685 4.649 42.874", "N 3.183 1.838 43.121", "N 1.685 4.649 42.874", "Ga 1.553 0.898 43.634", "Ga 4.812 0.898 43.634", "In 0.000 3.676 43.645", "Ga 3.183 3.720 43.634", "N 1.487 0.859 45.581", "N 4.878 0.859 45.581", "N 0.000 3.676 45.788", "N 3.183 3.797 45.581", "Ga 0.000 1.813 46.339", "Ga -1.613 4.607 46.339", "In 3.183 1.838 46.310", "Ga 1.613 4.607 46.339"], "doped": ["N 0.007 1.829 0.678", "N -1.595 4.602 0.678", "N 3.190 1.840 0.814", "N 1.608 4.602 0.678", "Ga 1.586 0.914 1.374", "Ga 4.793 0.914 1.374", "Ga 0.007 3.678 1.316", "Ga 3.190 3.692 1.374", "N 1.592 0.918 3.318", "N 4.788 0.918 3.319", "N 0.007 3.678 3.282", "N 3.190 3.686 3.319", "Ga 0.007 1.846 3.959", "Ga -1.580 4.595 3.959", "Ga 3.190 1.841 3.948", "Ga 1.594 4.595 3.959", "N 0.008 1.844 5.908", "N -1.581 4.596 5.908", "N 3.191 1.841 5.902", "N 1.597 4.596 5.908", "Ga 1.600 0.923 6.552", "Ga 4.781 0.923 6.552", "Ga 0.008 3.679 6.560", "Ga 3.191 3.678 6.552", "N 1.601 0.924 8.502", "N 4.783 0.924 8.502", "N 0.009 3.680 8.507", "N 3.192 3.680 8.502", "Ga 0.009 1.842 9.152", "Ga -1.583 4.599 9.152", "Ga 3.192 1.842 9.151", "Ga 1.601 4.599 9.152", "N 0.010 1.843 11.101", "N -1.581 4.600 11.101", "N 3.193 1.844 11.100", "N 1.602 4.600 11.101", "Ga 1.602 0.925 11.749", "Ga 4.784 0.925 11.749", "Ga 0.010 3.681 11.749", "Ga 3.193 3.681 11.749", "N 1.603 0.926 13.698", "N 4.785 0.926 13.699", "N 0.011 3.682 13.699", "N 3.194 3.682 13.698", "Ga 0.011 1.844 14.347", "Ga -1.582 4.601 14.347", "Ga 3.194 1.845 14.347", "Ga 1.603 4.601 14.347", "N 0.011 1.844 16.296", "N -1.583 4.601 16.296", "N 3.194 1.845 16.297", "N 1.604 4.601 16.296", "Ga 1.603 0.926 16.945", "Ga 4.784 0.926 16.945", "Ga 0.011 3.683 16.938", "Ga 3.194 3.681 16.952", "N 1.603 0.926 18.894", "N 4.782 0.926 18.895", "N 0.010 3.685 18.882", "N 3.192 3.680 18.905", "Ga 0.010 1.851 19.532", "Ga -1.574 4.601 19.546", "Ga 3.192 1.839 19.559", "Ga 1.593 4.601 19.546", "N 0.008 1.858 21.465", "N -1.571 4.601 21.492", "N 3.190 1.834 21.519", "N 1.585 4.600 21.492", "Ga 1.565 0.927 22.162", "Ga 4.815 0.927 22.160", "Ga 0.007 3.665 22.201", "Ga 3.190 3.695 22.108", "N 1.419 0.922 24.085", "N 4.958 0.921 24.084", "N 0.004 3.615 24.156", "N 3.188 3.774 24.031", "Be 0.006 1.768 24.755", "Ga -1.595 4.613 24.726", "In 3.188 1.822 24.792", "Ga 1.604 4.613 24.726", "N 0.006 1.716 26.551", "N -1.673 4.634 26.675", "N 3.189 1.833 26.928", "N 1.684 4.635 26.675", "Ga 1.540 0.906 27.386", "Ga 4.838 0.906 27.386", "In 0.006 3.626 27.413", "Ga 3.189 3.709 27.422", "N 1.497 0.865 29.348", "N 4.882 0.865 29.348", "N 0.007 3.672 29.577", "N 3.189 3.782 29.366", "Ga 0.007 1.801 30.114", "Ga -1.613 4.613 30.104", "In 3.190 1.829 30.120", "Ga 1.628 4.614 30.104", "N 0.007 1.732 32.061", "N -1.676 4.650 32.055", "N 3.189 1.838 32.280", "N 1.689 4.650 32.055", "Ga 1.567 0.901 32.811", "Ga 4.811 0.902 32.811", "In 0.007 3.678 32.838", "Ga 3.189 3.713 32.806", "N 1.506 0.866 34.759", "N 4.873 0.866 34.759", "N 0.006 3.676 34.991", "N 3.189 3.783 34.756", "Ga 0.007 1.801 35.514", "Ga -1.618 4.614 35.514", "In 3.189 1.839 35.540", "Ga 1.631 4.614 35.514", "N 0.006 1.731 37.463", "N -1.678 4.648 37.463", "N 3.189 1.839 37.692", "N 1.691 4.648 37.463", "Ga 1.566 0.901 38.218", "Ga 4.812 0.901 38.218", "In 0.006 3.676 38.243", "Ga 3.189 3.713 38.218", "N 1.507 0.867 40.166", "N 4.872 0.867 40.166", "N 0.006 3.676 40.396", "N 3.189 3.781 40.166", "Ga 0.007 1.800 40.919", "Ga -1.618 4.614 40.919", "In 3.189 1.839 40.955", "Ga 1.631 4.614 40.919", "N 0.007 1.731 42.865", "N -1.679 4.650 42.866", "N 3.189 1.839 43.112", "N 1.692 4.650 42.866", "Ga 1.560 0.898 43.628", "Ga 4.819 0.898 43.628", "In 0.007 3.677 43.640", "Ga 3.189 3.721 43.628", "N 1.494 0.861 45.577", "N 4.885 0.861 45.577", "N 0.007 3.677 45.785", "N 3.190 3.797 45.577", "Ga 0.007 1.814 46.338", "Ga -1.607 4.609 46.338", "In 3.189 1.840 46.311", "Ga 1.620 4.609 46.338"]}, "notes_on_the_results": {"warnings": ["The clean cell has a built-in field, so its band edges are followed to the boundary, and in r²SCAN its offsets change by 0.05 eV for each Å by which that is placed differently.", "The cell's built-in field acts on any carriers that the dopant frees, so its values depend on the layers' thickness.", "In r²SCAN Be lies lower inside In₀.₂₅Ga₀.₇₅N than on any site that was found at the interface."]}, "run_times": ["r²SCAN relaxation in our DFT code, 23 runs (144 atoms): 91 to 517 s each on 16 vCPUs (AMD EPYC).", "search of the dopant's sites with the learned potential PET-MAD (144 atoms): 150 s on 16 vCPUs (Intel Xeon).", "r²SCAN single point in our DFT code, 18 runs (4 to 144 atoms): 7 to 634 s each on 16 vCPUs (AMD EPYC).", "r²SCAN single point in our DFT code, 7 runs (144 atoms): 283 to 371 s each on 32 vCPUs (AMD EPYC).", "HSE06 single point in our DFT code, 8 runs (144 atoms): 101 to 227 s each on 32 vCPUs (AMD EPYC).", "r²SCAN relaxation in our DFT code, 4 runs (432 atoms): 257 to 773 s each on 32 vCPUs (AMD EPYC).", "r²SCAN single point in our DFT code, 4 runs (432 atoms): 497 to 1,503 s each on 60 vCPUs (AMD EPYC, Intel Xeon).", "r²SCAN band edges of a bulk crystal in our DFT code, 4 runs (4 to 16 atoms): 6 to 20 s each on 16 vCPUs (AMD EPYC).", "HSE06 band edges of a bulk crystal in our DFT code, 2 runs (4 to 16 atoms): 10 to 43 s each on 16 vCPUs (AMD EPYC)."]}